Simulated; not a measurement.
{"material": "amorphous SiO₂/largely crystalline HfO₂ with an oxide layer of 75% La and 25% Dy", "family": "dipole layers between amorphous silica and largely crystalline hafnia", "design": {"dopant": "La", "codopant": "Dy", "share": 25}, "added_cations_1e14_per_cm2": {"Dy": 1.81, "La": 5.44}, "method": "Learned potentials made this structure. NEP89 quenched the two films, and PET-MAD relaxed them, and then, with every mass set to 25 u, melted the middle of the stack at 5000 K, held it at 3200 K for 4.5 ps, cooled it to 1400 K in 9 ps and then to 100 K, and relaxed it. r²SCAN in our DFT code at 500 eV (PAW, Γ point, dipole correction) then relaxed it for up to 12 steps, towards 0.12 eV/Å. Atoms tagged 0 stayed where the potentials put them, and those tagged 2 moved as one body. The undoped stacks' and crystalline oxides' values were calculated beforehand in our DFT code, with the same PAW files. A threshold shift is the vacuum step of a blank, which is the same stack with a layer of HfO₂, less this stack's. The learned potential is poor for open 4f shells, so it melted Y in place of Dy, and only the DFT relaxation tells the two apart. There Dy is trivalent, with its 4f electrons held in the core, so their levels are left out of the gap.", "check_against_measurements": "This method missed its check: for six elements, differences between mean shifts were 0.32 V off, where 0.25 was allowed and predicting no change gives 0.44. That supports a large change's direction, and not its size. The other quantities are unchecked. Measured with Dy alone, in other stacks: about −0.25 V from a 1 nm cap, of which an unknown share reached the interface (Van Elshocht et al., Journal of Vacuum Science and Technology B 27, 209, 2009).", "limits": "There is no silicon channel, gate metal or fixed charge, and the layer was put at the interface by hand. The potentials have no explicit long-range electrostatics. PET-MAD's energies favour large dipoles more than r²SCAN's do, so it probably exaggerates differences between layers. The slab's free faces can set its gap. The melt's height is fixed by an assumed volume for each oxide, which the added thickness mostly repeats.", "note": "This is one small glass. Its step scatters from glass to glass by 0.6 to 1.2 V, depending on the layer, so only the mean of many is a prediction. A state's shares are as our DFT code divides it among the atoms, and another division would give other shares.", "caution": "Some of these results are doubtful; see the notes after them.", "zero_of_the_shifts": "The blank only adds HfO₂ to HfO₂, which should shift nothing, yet its vacuum step lies 0.26 ± 0.05 V from that of the stack with no layer, for an unknown cause. So the zero of these shifts is unsure by about that much, and those from the blank were mostly more negative than the measured ones.", "threshold_shift_of_all_cells_V": {"mean": -0.62, "standard_error": 0.06, "cells": 127, "mean_from_the_stack_with_no_layer": -0.359}, "r2SCAN": {"vacuum_step_hafnia_less_silica_eV": -0.737, "slab_gap_eV": 4.07, "highest_filled_state_shares": {"O": 0.95, "Si": 0.0, "Hf": 0.02, "La": 0.02, "Dy": 0.01}, "lowest_empty_state_shares": {"O": 0.46, "Si": 0.0, "Hf": 0.53, "La": 0.01, "Dy": 0.0}, "threshold_shift_V": -0.658, "largest_force_left_eV_per_angstrom": 0.11, "dopants": {"Dy": {"effective_coordination_number": 5.1, "oxygen_bond_angstrom": 2.242, "share_of_its_oxygens_on_Si": 0.6, "share_of_its_oxygens_on_Hf": 0.3}, "La": {"effective_coordination_number": 5.79, "oxygen_bond_angstrom": 2.445, "share_of_its_oxygens_on_Si": 0.41, "share_of_its_oxygens_on_Hf": 0.66}}, "Si_O_Si_bridges": 41, "oxygens_on_one_Si": 13, "O_O_bonds": 0}, "structure_from_the_learned_potentials": {"cell_angstrom": [10.5, 10.5, 30.0], "elements": "O O Si O Si O O O O O Si Si O O O O O O O Si O O Si O O O O O Si O O O O Si O Si O Si O O Si O O O Si O O O Si O Si Si Si Si Si O O O O O O O O O Si Si Si Si O Si O Si O O O Hf O O O O O O O Hf Hf O O O O O Hf Hf O O O O O O Hf Hf O O Hf O Hf O O Hf Hf O Hf Hf O O Hf O Hf O O Hf O O O O O O Hf O Hf O O Hf O O O Hf O Hf Hf O O Hf Hf O La O O O O O La La O O O O La O O Dy Dy La O La", "tags": "11101100100001111100010011001010101110101001101101000000001100000111111121221212111222211121221111211111122112211222122221212222112211121122211211111111111111111111", "positions_angstrom": [[3.871, 4.454, 11.959], [10.157, 4.266, 9.661], [2.266, 0.468, 9.742], [2.556, 7.418, 8.969], [1.392, 1.87, 12.287], [8.167, 6.227, 13.906], [2.048, 0.667, 8.142], [3.734, 3.728, 6.208], [1.663, 9.533, 10.111], [0.396, 8.59, 7.924], [4.088, 7.032, 8.618], [5.14, 9.681, 7.089], [4.251, 5.845, 7.531], [2.723, 1.239, 12.996], [5.993, 9.288, 10.454], [9.041, 4.685, 12.096], [0.208, 7.428, 10.247], [1.45, 3.499, 12.224], [7.866, 5.01, 7.819], [4.957, 4.532, 6.892], [5.914, 10.472, 8.291], [8.236, 10.452, 9.649], [1.022, 4.642, 8.782], [4.654, 8.32, 7.828], [5.072, 0.184, 12.529], [6.348, 1.412, 10.604], [7.579, 8.41, 8.12], [7.849, 2.363, 8.558], [8.972, 3.883, 10.681], [9.134, 9.117, 6.047], [0.131, 1.38, 13.111], [1.551, 3.405, 7.87], [7.46, 4.262, 10.16], [1.189, 8.236, 9.272], [8.393, 3.703, 14.519], [2.288, 4.756, 11.622], [4.332, 0.144, 14.94], [7.139, 3.821, 8.638], [6.386, 4.485, 12.884], [9.204, 5.132, 5.676], [4.826, 4.168, 13.269], [6.347, 9.361, 6.014], [3.873, 10.435, 6.416], [2.11, 4.9, 9.976], [4.182, 1.088, 13.667], [7.524, 7.031, 5.933], [7.594, 7.343, 11.054], [1.493, 1.516, 10.673], [2.306, 0.413, 6.558], [3.863, 0.484, 10.136], [7.704, 5.474, 6.27], [7.001, 9.549, 9.114], [0.225, 5.644, 6.064], [2.143, 3.384, 6.328], [7.676, 8.526, 6.494], [5.615, 3.677, 8.109], [6.231, 4.824, 5.864], [2.024, 1.841, 5.825], [5.058, 6.857, 9.936], [8.886, 2.261, 10.938], [0.423, 7.21, 5.608], [0.58, 5.734, 7.657], [1.295, 9.807, 5.892], [1.266, 4.502, 5.499], [0.193, 8.676, 6.332], [6.021, 7.537, 11.102], [0.112, 8.487, 15.93], [7.852, 1.503, 9.951], [0.44, 7.816, 14.488], [7.921, 4.709, 13.375], [4.811, 2.585, 13.726], [5.232, 0.287, 10.93], [9.166, 6.882, 22.666], [7.896, 3.201, 19.46], [7.417, 9.635, 24.44], [5.669, 8.346, 24.06], [3.925, 0.416, 20.826], [2.171, 4.363, 22.477], [0.746, 8.355, 19.96], [3.92, 1.952, 24.499], [8.961, 9.572, 18.735], [5.472, 4.694, 19.068], [4.694, 2.272, 17.381], [9.173, 3.104, 24.064], [0.418, 0.519, 22.966], [5.674, 4.354, 22.48], [0.422, 1.953, 24.493], [7.386, 10.275, 15.035], [0.585, 0.416, 20.814], [3.783, 5.842, 20.837], [9.167, 8.347, 24.059], [8.699, 8.754, 20.469], [3.914, 9.637, 24.434], [7.418, 7.195, 24.487], [3.859, 7.899, 15.203], [4.079, 8.542, 19.858], [1.787, 5.797, 18.673], [7.555, 0.084, 20.85], [7.418, 5.764, 22.96], [7.778, 9.559, 16.857], [3.827, 3.19, 20.629], [0.449, 5.588, 20.912], [5.735, 10.004, 20.145], [1.82, 4.988, 16.018], [3.706, 1.846, 19.092], [3.916, 7.197, 24.486], [3.918, 4.392, 24.432], [0.844, 4.045, 17.48], [0.294, 7.118, 18.489], [0.414, 9.638, 24.431], [3.917, 5.766, 22.96], [5.208, 6.778, 19.748], [7.276, 5.335, 20.877], [7.422, 1.95, 24.501], [3.919, 0.519, 22.972], [0.42, 4.393, 24.428], [2.184, 4.548, 20.292], [5.672, 9.605, 22.482], [2.169, 6.885, 22.662], [5.673, 3.101, 24.067], [2.171, 1.633, 22.678], [6.751, 7.96, 16.151], [5.668, 6.879, 22.67], [9.057, 6.903, 19.654], [2.166, 9.609, 22.476], [9.171, 4.358, 22.477], [2.171, 3.104, 24.062], [5.672, 1.63, 22.685], [6.662, 2.508, 17.816], [4.69, 6.844, 17.877], [9.169, 1.633, 22.68], [7.42, 0.516, 22.973], [6.749, 8.146, 20.246], [10.499, 2.391, 16.904], [6.008, 9.901, 18.131], [2.167, 8.349, 24.056], [9.717, 5.195, 17.985], [5.958, 3.622, 20.578], [0.418, 5.768, 22.955], [7.423, 4.391, 24.435], [9.162, 9.608, 22.48], [9.182, 4.856, 20.102], [2.159, 9.697, 20.36], [0.419, 7.197, 24.482], [3.851, 8.97, 17.172], [2.568, 3.419, 18.44], [6.593, 4.12, 16.702], [9.921, 9.938, 15.995], [0.301, 3.445, 19.643], [1.711, 6.039, 12.431], [7.948, 5.908, 16.235], [9.792, 1.365, 19.001], [5.335, 7.715, 12.509], [9.473, 7.632, 16.81], [1.372, 8.217, 16.978], [5.769, 1.752, 19.631], [9.768, 7.137, 12.186], [2.526, 0.235, 18.638], [4.265, 5.063, 14.488], [2.39, 6.51, 14.5], [5.687, 8.884, 14.318], [4.225, 4.712, 16.891], [7.99, 1.21, 17.23], [9.243, 1.496, 14.912]]}, "structure_after_r2SCAN": {"cell_angstrom": [10.5, 10.5, 30.0], "elements": "O O Si O Si O O O O O Si Si O O O O O O O Si O O Si O O O O O Si O O O O Si O Si O Si O O Si O O O Si O O O Si O Si Si Si Si Si O O O O O O O O O Si Si Si Si O Si O Si O O O Hf O O O O O O O Hf Hf O O O O O Hf Hf O O O O O O Hf Hf O O Hf O Hf O O Hf Hf O Hf Hf O O Hf O Hf O O Hf O O O O O O Hf O Hf O O Hf O O O Hf O Hf Hf O O Hf Hf O La O O O O O La La O O O O La O O Dy Dy La O La", "tags": "11101100100001111100010011001010101110101001101101000000001100000111111121221212111222211121221111211111122112211222122221212222112211121122211211111111111111111111", "positions_angstrom": [[3.841, 4.449, 11.846], [10.154, 4.257, 9.65], [2.245, 0.481, 9.736], [2.556, 7.418, 8.969], [1.343, 1.926, 12.236], [8.037, 6.395, 13.778], [2.048, 0.667, 8.142], [3.734, 3.728, 6.208], [1.662, 9.537, 10.111], [0.396, 8.59, 7.924], [4.088, 7.032, 8.618], [5.14, 9.681, 7.089], [4.251, 5.845, 7.531], [2.672, 1.329, 12.972], [5.945, 9.321, 10.434], [9.002, 4.775, 12.059], [0.194, 7.408, 10.194], [1.391, 3.554, 12.169], [7.866, 5.01, 7.819], [4.957, 4.532, 6.892], [5.914, 10.472, 8.291], [8.223, 10.464, 9.663], [1.022, 4.642, 8.782], [4.654, 8.32, 7.828], [4.99, 0.229, 12.483], [6.338, 1.431, 10.6], [7.579, 8.41, 8.12], [7.849, 2.363, 8.558], [8.962, 3.924, 10.676], [9.134, 9.117, 6.047], [0.068, 1.408, 13.009], [1.551, 3.405, 7.87], [7.448, 4.285, 10.149], [1.189, 8.236, 9.272], [8.317, 3.908, 14.484], [2.263, 4.79, 11.567], [4.283, 0.248, 14.895], [7.139, 3.821, 8.638], [6.327, 4.583, 12.79], [9.204, 5.132, 5.676], [4.772, 4.24, 13.176], [6.347, 9.361, 6.014], [3.873, 10.435, 6.416], [2.122, 4.919, 9.93], [4.136, 1.18, 13.614], [7.524, 7.031, 5.933], [7.57, 7.463, 10.956], [1.47, 1.548, 10.634], [2.306, 0.413, 6.558], [3.844, 0.53, 10.088], [7.704, 5.474, 6.27], [7.001, 9.549, 9.114], [0.225, 5.644, 6.064], [2.143, 3.384, 6.328], [7.676, 8.526, 6.494], [5.615, 3.677, 8.109], [6.231, 4.824, 5.864], [2.024, 1.841, 5.825], [5.07, 6.845, 9.906], [8.855, 2.303, 10.949], [0.423, 7.21, 5.608], [0.58, 5.734, 7.657], [1.295, 9.807, 5.892], [1.266, 4.502, 5.499], [0.193, 8.676, 6.332], [5.993, 7.572, 11.054], [-0.038, 8.642, 15.746], [7.846, 1.518, 9.959], [0.327, 7.986, 14.301], [7.848, 4.855, 13.293], [4.802, 2.66, 13.646], [5.2, 0.321, 10.89], [8.917, 7.073, 22.406], [7.651, 3.371, 19.196], [7.168, 9.825, 24.179], [5.42, 8.536, 23.799], [3.672, 0.6, 20.578], [1.922, 4.553, 22.216], [0.511, 8.518, 19.737], [3.672, 2.143, 24.238], [8.756, 9.736, 18.505], [5.198, 4.874, 18.865], [4.45, 2.428, 17.162], [8.924, 3.294, 23.804], [0.169, 0.709, 22.705], [5.426, 4.544, 22.219], [0.173, 2.143, 24.233], [7.308, 10.356, 14.782], [0.353, 0.591, 20.558], [3.521, 6.029, 20.591], [8.918, 8.537, 23.798], [8.471, 8.914, 20.228], [3.665, 9.827, 24.174], [7.169, 7.385, 24.226], [3.719, 8.037, 15.001], [3.849, 8.729, 19.633], [1.593, 5.938, 18.42], [7.331, 0.273, 20.587], [7.169, 5.954, 22.699], [7.633, 9.713, 16.645], [3.583, 3.357, 20.397], [0.207, 5.789, 20.64], [5.508, 10.189, 19.906], [1.609, 5.106, 15.783], [3.455, 2.003, 18.858], [3.667, 7.387, 24.225], [3.669, 4.582, 24.171], [0.619, 4.193, 17.242], [0.097, 7.256, 18.284], [0.165, 9.828, 24.17], [3.668, 5.956, 22.699], [4.97, 6.963, 19.536], [7.028, 5.514, 20.62], [7.174, 2.141, 24.24], [3.67, 0.709, 22.711], [0.171, 4.584, 24.167], [1.942, 4.707, 20.049], [5.423, 9.795, 22.221], [1.92, 7.075, 22.401], [5.424, 3.291, 23.806], [1.922, 1.823, 22.417], [6.564, 8.126, 16.018], [5.419, 7.069, 22.409], [8.805, 7.072, 19.39], [1.917, 9.799, 22.216], [8.922, 4.548, 22.216], [1.922, 3.295, 23.802], [5.423, 1.82, 22.424], [6.421, 2.621, 17.576], [4.513, 7.031, 17.661], [8.92, 1.823, 22.42], [7.171, 0.706, 22.712], [6.522, 8.326, 20.0], [10.283, 2.531, 16.702], [5.812, 10.107, 17.907], [1.918, 8.539, 23.795], [9.504, 5.359, 17.75], [5.706, 3.781, 20.338], [0.169, 5.958, 22.694], [7.174, 4.581, 24.174], [8.914, 9.798, 22.219], [8.931, 5.033, 19.862], [1.928, 9.857, 20.107], [0.17, 7.388, 24.221], [3.678, 9.175, 16.937], [2.314, 3.551, 18.208], [6.354, 4.264, 16.521], [9.804, 10.105, 15.813], [0.06, 3.633, 19.41], [1.695, 6.103, 12.316], [7.716, 6.052, 16.119], [9.543, 1.55, 18.803], [5.281, 7.698, 12.443], [9.298, 7.8, 16.588], [1.21, 8.342, 16.79], [5.526, 1.92, 19.397], [9.691, 7.294, 12.122], [2.294, 0.387, 18.387], [4.141, 5.158, 14.34], [2.257, 6.643, 14.348], [5.577, 8.955, 14.176], [3.993, 4.869, 16.729], [7.776, 1.356, 16.975], [9.094, 1.64, 14.74]]}, "notes_on_the_results": {"known_limit": "Where our DFT code holds a lanthanide's 4f shell in the core, it uses pslibrary's PAW files with an added f projector. That projector was set by agreement with VASP, so a repeat in VASP isn't wholly independent. "}, "run_times": ["melt and quench of 2 cells with the learned potential PET-MAD, 64 runs (164 atoms): 2,838 to 6,521 s each on 4 vCPUs (AMD EPYC, Intel Xeon).", "r²SCAN relaxation in our DFT code, 127 runs (164 atoms): 148 to 838 s each on 16 vCPUs (AMD EPYC, Intel Xeon).", "HSE06 single point in our DFT code, 4 runs (164 atoms): 502 to 893 s each on 16 vCPUs (AMD EPYC, Intel Xeon)."]}